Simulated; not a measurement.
{"formula": "Na2BO2(OH)", "space_group": "Pnma", "property": "band gap under pressure", "method": {"name": "r²SCAN, from cells of slightly less and more volume with the shape and atoms relaxed, at 0 K", "program": "dft", "known_error": "In our tests of r²SCAN on nine mostly stiff crystals without moments, the gap's dE/d ln V was on average 1.0 eV from the measured one and its dE/dP 7 meV per GPa, though a soft crystal's error per GPa can be many times that."}, "notes": ["The remaining notes are on the crystal's structure and ground state.", "The gap in r²SCAN is typically 20 to 30% too narrow, by our tests."], "structure": {"cell": {"a": 8.583, "b": 3.459, "c": 9.826}, "sites": [["Na", "4c", 0.0704, 0.25, 0.1038], ["Na", "4c", 0.1732, 0.25, 0.4457], ["H", "4c", 0.4018, 0.25, 0.7713], ["B", "4c", 0.1366, 0.25, 0.7403], ["O", "4c", 0.1286, 0.25, 0.8782], ["O", "4c", 0.2698, 0.25, 0.6664], ["O", "4c", 0.4943, 0.25, 0.8373]], "relaxed_in": "r²SCAN", "starting_structure": "a measured one from the Crystallography Open Database"}, "values": {"gap_slope_with_pressure_meV_per_GPa": 99.5, "gap_slope_with_log_volume_eV": -5.01, "least_direct_gap_slope_with_log_volume_eV": -5.01, "hydrostatic_bulk_modulus_GPa": 50.4}, "ground_state": {"method": "r²SCAN", "program": "dft", "energy_above_hull_meV_per_atom": 0, "band_gap_eV": 4.6, "magnetic_order": "none"}, "notes_on_the_results": {"notes": ["With 2% less and more volume (steps of 0.02 in ln V), and the shape and atoms relaxed, the pressure changes by +1.06 and −0.96 GPa, which is a bulk modulus of 50.4 GPa. Each 1% of volume changes a by 0.22%, b by 0.53% and c by 0.26%.", "The r²SCAN gap changes by +102 meV when squeezed and by −99 meV when stretched, so dE/d ln V is −5.01 eV and dE/dP is 99.5 meV per GPa.", "The gap stays direct, so the least direct gap has nearly the same slope."]}, "run_times": {"this_property": ["r²SCAN relaxation in a fixed cell, 5 runs (28 atoms, 144 k-points): from 9 s (2 steps) to 21 s (5 steps) on 16 vCPUs, summing to 73 s.", "r²SCAN relaxation in a fixed cell (28 atoms, 144 k-points, 5 steps): 54 s on 4 vCPUs (Intel Xeon 6975P-C).", "r²SCAN single point with band energies, 3 runs (28 atoms, bands at 36 k-points): from 7 s (40 k-points) to 9 s (32 k-points) on 16 vCPUs (AMD EPYC), summing to 24 s.", "Together these used 29 vCPU-minutes."]}}